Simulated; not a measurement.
{"formula": "EuAg2Al3", "space_group": "P6/mmm", "property": "electric field gradients and quadrupole couplings", "method": {"name": "r²SCAN", "program": "dft", "known_error": "In our tests on 74 crystals, none a known magnet or with a U, 83 quadrupole couplings lay typically 10% from the measured ones, but small ones can be far off, and in four salts with nearly degenerate d orbitals Fe's Mössbauer splittings were mostly 1.6 to 3 times too large."}, "notes": ["The gradients are for atoms at rest. Vzz is the tensor's principal value of largest size. A coupling is the size of eQVzz/h, for the isotope's tabulated quadrupole moment Q (Stone, IAEA, INDC(NDS)-0833, 2021).", "Spin–orbit coupling is left out, which can move the gradients at and beside Eu. In our tests it moved some heavy elements' by next to nothing, and Bi's in Bi₂Se₃ by over half.", "We haven't compared a gradient at Eu with measurement, so the known error doesn't cover it.", "The gradients are those of the magnetic state, whose order, uneven filling of the orbitals or slight distortion can give a site a gradient or an asymmetry that the structure's symmetry forbids. Where it makes a site's atoms differ, the largest is given. An NQR line leaves out the hyperfine field of that order, which would split it.", "The remaining notes are on the crystal's structure and ground state.", "r²SCAN puts Eu's filled 4f levels too high, which narrows the gap of a compound of divalent Eu or closes it, and its volume can be 5% too small.", "r²SCAN can choose the wrong magnetic order in a metal."], "caution": "Some of these results are doubtful; see the notes after them.", "structure": {"cell": {"a": 5.565, "c": 4.38}, "sites": [["Eu", "1a", 0, 0, 0], ["Ag", "2c", "1/3", "2/3", 0], ["Al", "3g", 0.5, 0, 0.5]], "relaxed_in": "r²SCAN", "starting_structure": "a calculated one from the Materials Project"}, "values": {"sites": {"Eu": {"Vzz_1e21_V_per_m2": 6.94, "asymmetry": 0.0, "isotope": "151Eu", "quadrupole_coupling_size_MHz": 151, "highest_NQR_line_MHz": 45.4}, "Ag": {"Vzz_1e21_V_per_m2": -4.51, "asymmetry": 0.0}, "Al": {"Vzz_1e21_V_per_m2": -0.67, "asymmetry": 0.75, "Vzz_axis": "along c", "isotope": "27Al", "quadrupole_coupling_size_MHz": 2.39, "highest_NQR_line_MHz": 0.658}}}, "ground_state": {"method": "r²SCAN", "program": "dft", "energy_above_hull_meV_per_atom": 0, "magnetic_order": "antiferromagnetic"}, "notes_on_the_results": {"notes": ["At Al, a coarser mesh of k-points changes the gradient by 5%.", "By Löwdin's projections, Al's p orbital along the axis of Vzz holds 0.93 electrons, and the two across it 0.77 each on average. These counts move charge from anions to cations, so they compare only between sites with like neighbours, and to about 0.03 electron. In our tests an imbalance of under 0.2 electron followed the gradient poorly.", "At Eu and Ag, a coarser mesh of k-points may change the gradient by up to a quarter, or by 0.04 × 10²¹ V/m² where it is small."]}, "run_times": {"this_property": ["r²SCAN single point with electric field gradients, 2 runs (12 atoms, spin-polarised): 25 s (486 k-points) and 45 s (1,152 k-points) on 16 vCPUs (Intel Xeon).", "r²SCAN single point (12 atoms, 486 k-points, spin-polarised): 24 s on 16 vCPUs (Intel Xeon).", "Together these used 25 vCPU-minutes."]}}